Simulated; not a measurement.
{"formula": "C14H17N3S", "space_group": "P-1", "property": "refractive index and optical absorption", "method": {"name": "r²SCAN+rVV10 by independent particles, moved to HSE06's gap, without excitons, local fields, phonons or spin–orbit coupling", "program": "dft", "known_error": "In our tests on three crystals of molecules or rare-gas atoms the refractive index was 6 to 9% too high, partly because their relaxed cells are denser than the measured ones."}, "notes": ["Local fields, which are strong in a molecule or a molecular ion, would lower the index most along its bonds, and can halve the birefringence.", "The onsets rest on HSE06's gap, which is too narrow in such crystals, and leave out excitons, which lower a real edge and so take back much of that error, or reverse it. In our two tests, that gap lay 0.3 and 0.4 eV above the measured edge of absorption.", "Coordinates of k are in the reciprocal axes of the conventional cell."], "caution": "The crystal's structure or ground state is in some doubt; see the notes after the results.", "structure": {"cell": {"a": 8.587, "b": 8.328, "c": 10.686, "alpha": 85.18, "beta": 69.2, "gamma": 65.82}, "sites": [["C", "2i", 0.0057, 0.0091, 0.3106], ["C", "2i", 0.0309, 0.1744, 0.1105], ["C", "2i", 0.0621, 0.8401, 0.7566], ["C", "2i", 0.1069, 0.5305, 0.1741], ["C", "2i", 0.1968, 0.0536, 0.0187], ["C", "2i", 0.2311, 0.6975, 0.6732], ["C", "2i", 0.224, 0.23, 0.3969], ["C", "2i", 0.2354, 0.4759, 0.2525], ["C", "2i", 0.277, 0.1115, 0.8933], ["C", "2i", 0.2933, 0.8766, 0.0424], ["C", "2i", 0.2971, 0.2446, 0.504], ["C", "2i", 0.4381, 1.0034, 0.7991], ["C", "2i", 0.4525, 0.7666, 0.9491], ["C", "2i", 0.4689, 0.1752, 0.1771], ["H", "2i", -0.0103, 0.4976, 0.224], ["H", "2i", 0.0341, 0.6989, 0.9264], ["H", "2i", 0.0557, 0.6732, 0.1672], ["H", "2i", 0.0779, 0.3131, 0.4273], ["H", "2i", 0.1629, 0.5423, 0.3531], ["H", "2i", 0.176, 0.4674, 0.0723], ["H", "2i", 0.1959, 0.806, 0.499], ["H", "2i", 0.2106, 0.2471, 0.8715], ["H", "2i", 0.242, 0.8242, 0.1364], ["H", "2i", 0.2277, 0.2017, 0.5986], ["H", "2i", 0.2388, 0.0958, 0.3829], ["H", "2i", 0.2761, 0.3805, 0.5217], ["H", "2i", 0.3471, 0.5176, 0.2065], ["H", "2i", 0.3988, 0.6256, 0.4754], ["H", "2i", 0.4435, 0.1634, 0.4733], ["H", "2i", 0.4918, 0.0562, 0.7056], ["H", "2i", 0.5208, 0.6335, 0.9736], ["N", "2i", 0.0564, 0.8882, 0.3709], ["N", "2i", 0.2822, 0.7165, 0.5412], ["N", "2i", 0.3124, 0.2866, 0.2686], ["S", "2i", 0.3538, 0.5201, 0.7373]], "relaxed_in": "r²SCAN+rVV10", "starting_structure": "a measured one from the Crystallography Open Database"}, "values": {"refractive_index_at_long_wavelengths": 2.02, "electronic_permittivity": 4.07, "refractive_index_at_589_nm": 2.5, "refractive_index_at_589_nm_by_polarisation": {"at 29° from a": 1.61, "at 48° from c": 2.0, "at 59° from c": 3.48}, "birefringence_at_long_wavelengths": 0.897, "birefringence_at_589_nm": 1.875, "abbe_number": null, "onset_of_direct_absorption_at_1_per_μm_eV": 2.43, "onset_above_band_gap_eV": 0.01, "onset_of_direct_absorption_at_10_per_μm_eV": 2.43, "direct_absorption_at_589_nm_per_μm": 0, "efficiency_of_an_ideal_solar_cell_0.5_μm_thick_by_direct_absorption_percent": 13.7}, "ground_state": {"method": "r²SCAN+rVV10", "program": "dft", "energy_above_hull_meV_per_atom": 174, "magnetic_order": "none"}, "notes_on_the_results": {"notes": ["Every transition is moved up by 0.56 eV, which makes the least direct gap 2.43 eV, as in HSE06. That is also its band gap, to within 0.02 eV.", "The transition across r²SCAN+rVV10's least direct gap, at the zone-boundary point k = (0, 0.5, −0.5), is allowed: its Kane energy 2|p|²/m is 1.50 eV, as a mean over polarisations.", "Some polarisation reaches 1 per μm at 2.43 eV, and each has done so by 3.34 eV. But they don't all reach it at once until 4.04 eV.", "Up to 9 eV, the mean ε₂, smoothed by 0.1 eV, has 6 peaks, of which the lowest in energy and the most prominent are 11 at 2.6 eV, 2.2 at 5.0 eV, 2.0 at 6.3 eV and 2.1 at 7.1 eV.", "The mean index rises by 1.1202 from 656 to 486 nm, for an Abbe number of 1.3, which doesn't count, since the crystal absorbs at or near those wavelengths.", "Sunlight (AM1.5G) offers 7.2 mA/cm² above the band gap of 2.42 eV, of which a film 500 nm thick on a mirror, with no reflection at its front, absorbs 7.0. With only the radiative loss of a perfect absorber with that gap, a film's efficiency would be 13.7%.", "The remaining notes are on the crystal's structure and ground state.", "Its volume ends 8% smaller and its cell's b ends 6% shorter than in the measured structure from which it began. The calculation leaves out thermal and zero-point expansion.", "In our tests on crystals of molecules, so narrow a gap in r²SCAN+rVV10 was typically 25 to 40% narrower than HSE06's, which may itself be too narrow."]}, "run_times": {"this_property": ["HSE06 single point with band energies (70 atoms, 18 k-points, bands at 7 k-points): 57 s on 32 vCPUs (Intel Xeon).", "r²SCAN+rVV10 single point with independent-particle optics (70 atoms, 36 k-points, 256 bands, k·p interpolation between the k-points): 76 s on 16 vCPUs (Intel Xeon).", "r²SCAN+rVV10 single point with independent-particle optics (70 atoms, 36 k-points, 1 k-point for the optics, 89 empty bands): 53 s on 16 vCPUs (Intel Xeon).", "Together these used 65 vCPU-minutes."]}}